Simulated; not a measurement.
{"molecule": "SnMe3(NMe2)", "what": "The cross section and rate for the ionisation of (dimethylamido)trimethyltin by electrons, with its polarisability, in the gas", "formula": "C5H15NSn", "ligands": {"Me": "methyl", "NMe2": "dimethylamido"}, "about": "Each species is calculated as one molecule in vacuum, in its lowest form found. Molecules are chosen to fill series, and some have never been made.", "series": ["The ions of MMe3(NMe2), in the gas", "The ions of Sn(NMe2)X3, in the gas", "The ions of SnMe3X, in the gas", "The ions of SnMeₙ(NMe2), in the gas", "The ions of SnMe₄₋ₙ(NMe2)ₙ, in the gas"], "method": {"structure": "The lowest form found of the neutral, a singlet, from starts that the learned potential OrbMol-v2 proposed. It was relaxed in ωB97X-D3(BJ), in PySCF.", "cross_section": "The binary-encounter-Bethe (BEB) model of Kim and Rudd (Phys. Rev. A 50, 3954), a formula with no fitted constant, on the binding and kinetic energies of Hartree–Fock orbitals from PySCF 2.15.1. Those are in def2-TZVP. The level with the largest share (97%) of the orbital that ωB97X-D3(BJ)'s ion lacks is moved to ωB97M-V's vertical ionisation energy, as is any that lies above that, and the others keep Hartree–Fock's energies, which are often too deep. The rates depend strongly on those levels, so they're rougher than the peak. It's the total over all the ions that a collision gives, but leaves out excitation followed by autoionisation. Orbitals of like energies are listed together. Atoms beyond Ne have that basis uncontracted, and SBKJC core potentials, after Huo and Kim (Chem. Phys. Lett. 319, 576). Ionisation from those cores is left out.", "on_G₀W₀'s_levels": "The same sum, on ωB97X-D3(BJ)'s orbitals in that basis, with their binding energies from PySCF's G₀W₀ (density-fitted, by analytic continuation), and with no level moved. Each estimates a band of the photoelectron spectrum, without spin–orbit coupling, though beyond about 20 eV a real band often breaks up into satellites. Levels that DFT puts deeper than 40 eV only keep DFT's energies, and are marked so. A level's make-up is Löwdin's, in the free atoms' orbitals.", "dipole_and_polarisability": "ωB97M-V without its VV10 term, in PySCF, with all electrons in x2c-TZVPPall and diffuse functions. The polarisability is the electronic part alone, from the dipole in small static fields."}, "checks_against_measurements": ["On 13 measured peak cross sections of main-group molecules (etchants, CO2 and halides of Si, Ga, Ge and Sn), BEB on Hartree–Fock's levels is off by a mean of 1.54 Å² (20.6%), and it misses the limits that were set beforehand (20% in values, 50% in their differences, and 85% of those with the right sign). Its mean signed error is -9.8%, and its largest is 3.71 Å². Its differences between related molecules are 38% off, and 10 of the 11 that are clearly not zero have the right sign. On those 13, BEB on G₀W₀'s levels is off by 22.7%, and misses the limits too. On 7 more (alcohols, oxides of nitrogen and C2H2), which are too few to judge, the two are off by 12.5% and 20.6%, or 16.1% and 19.5% with a rough value for SiMe4.", "The rates, and the cross sections away from the peak, aren't checked.", "On 240 measured photoelectron bands up to 20 eV, of 50 small closed-shell molecules with no metal (matched in order), G₀W₀ is off by a mean of 0.24 eV (1.6%) and at most 1.0 eV, which passes the limit of 3% that was set beforehand. On 58 measured first bands of closed shells, many with heavy atoms, G₀W₀ is off by a mean of 0.15 eV (1.3%) and at most 0.5 eV, which passes the limit of 3% that was set beforehand. Radicals' aren't checked.", "On 16 measured polarisabilities (of hydrides, halides, three metallocenes and OsO4), ωB97M-V is off by a mean of 0.31 Å³ (3.6%), which passes the limit of 6% that was set beforehand, as do its trends. It had no case like this one, so this counts as unchecked."], "vertical_ionisation_energy_eV": {"ωB97M-V": 7.62, "PBE0-D3(BJ)": 7.42, "r²SCAN-D4": 7.32, "B2GP-PLYP-D3(BJ)": 7.6, "CCSD(T)": 7.7}, "Hartree–Fock_orbitals_[binding_eV,kinetic_eV,electrons]": [[8.9, 40.3, 2, "moved to the ionisation energy"], [10.8, 26.5, 4], [11.7, 35.6, 2], [13.5, 33.7, 2], [14.3, 27.3, 2], [14.7, 25.7, 8], [15.0, 24.6, 4], [15.4, 21.4, 2], [15.9, 32.9, 2], [16.4, 26.0, 2], [17.5, 24.9, 2], [22.2, 37.6, 2], [24.9, 32.8, 4], [25.5, 36.1, 2], [25.6, 29.9, 2], [31.7, 45.7, 2], [305.3, 436.0, 10], [422.2, 601.9, 2]], "BEB_cross_section_Å²": {"8 eV": 0.0805, "10 eV": 0.525, "12 eV": 1.25, "15 eV": 2.91, "20 eV": 7.67, "30 eV": 14.4, "50 eV": 19.8, "70 eV": 20.8, "100 eV": 20.0, "200 eV": 15.6, "500 eV": 9.03, "1000 eV": 5.43}, "its_peak": {"eV": 71, "Å²": 20.8}, "BEB_rate_coefficient_for_Maxwellian_electrons_m³_per_s": {"kT = 2 eV": {"value": 7.5e-16, "with_the_methods'_highest_and_lowest_ionisation_energies": [7.3e-16, 8.7e-16]}, "kT = 3 eV": {"value": 4.9e-15, "with_the_methods'_highest_and_lowest_ionisation_energies": [4.8e-15, 5.3e-15]}, "kT = 5 eV": {"value": 2.9e-14, "with_the_methods'_highest_and_lowest_ionisation_energies": [2.9e-14, 3e-14]}, "kT = 10 eV": {"value": 1.5e-13, "with_the_methods'_highest_and_lowest_ionisation_energies": [1.5e-13, 1.5e-13]}}, "on_G₀W₀'s_levels": {"G₀W₀_levels_[binding_eV,kinetic_eV,electrons,make-up]": [[8.0, 41.8, 2, "69% N 2p"], [10.3, 27.5, 4, "68% C 2p"], [10.8, 36.0, 2, "36% N 2p, 32% C 2p"], [12.7, 34.1, 2, "53% C 2p, 34% H 1s"], [13.5, 27.9, 2, "59% C 2p, 38% H 1s"], [13.9, 26.4, 8, "59% C 2p, 37% H 1s"], [14.2, 25.0, 4, "59% C 2p, 36% H 1s"], [14.5, 21.8, 2, "59% C 2p, 22% H 1s"], [14.8, 33.7, 2, "50% C 2p, 26% N 2p"], [15.1, 26.0, 2, "53% C 2p, 26% H 1s"], [16.1, 25.1, 2, "43% C 2p, 22% N 2p"], [19.7, 38.5, 2, "31% H 1s, 23% C 2s"], [21.9, 33.8, 4, "52% C 2s, 39% H 1s"], [22.4, 30.0, 2, "50% C 2s, 36% H 1s"], [22.5, 37.1, 2, "48% C 2s, 32% H 1s"], [26.9, 46.2, 2, "42% N 2s, 26% C 2s"], [279.4, 435.5, 10, "99% C 1s", "DFT's"], [391.1, 601.4, 2, "100% N 1s", "DFT's"]], "BEB_cross_section_Å²": {"8 eV": 0.00698, "10 eV": 0.396, "12 eV": 1.36, "15 eV": 3.6, "20 eV": 9.02, "30 eV": 16.5, "50 eV": 22.0, "70 eV": 22.9, "100 eV": 21.9, "200 eV": 17.0, "500 eV": 9.75, "1000 eV": 5.86}, "its_peak": {"eV": 69, "Å²": 22.9}, "BEB_rate_coefficient_for_Maxwellian_electrons_m³_per_s": {"kT = 2 eV": 7.7e-16, "kT = 3 eV": 5.5e-15, "kT = 5 eV": 3.3e-14, "kT = 10 eV": 1.7e-13}, "agreement": "Its first level, at 7.96 eV, is 5% above ωB97M-V's vertical ionisation energy. Its peak is 10% above that on Hartree–Fock's levels, and its rate at kT = 3 eV is 11% above theirs."}, "in_ωB97M-V": {"dipole_moment_D": 0.95, "mean_polarisability_Å³": 16.8}, "atoms_in_ωB97X-D3(BJ)_Å": "Sn 0.000 0.000 0.000; C 0.529 -1.199 -1.677; H -0.367 -1.437 -2.269; H 1.243 -0.666 -2.322; H 0.995 -2.141 -1.353; C -0.654 1.949 -0.550; H 0.079 2.429 -1.216; H -0.779 2.586 0.338; H -1.618 1.889 -1.076; C 1.610 0.102 1.403; H 1.309 0.676 2.292; H 2.489 0.592 0.957; H 1.903 -0.908 1.725; C -1.456 -2.318 1.165; N -1.604 -0.910 0.858; C -2.255 -0.186 1.932; H -0.977 -2.848 0.325; H -2.444 -2.790 1.326; H -0.851 -2.515 2.078; H -2.373 0.877 1.665; H -1.706 -0.234 2.899; H -3.269 -0.590 2.117", "run_times": ["ωB97X-D3(BJ) relaxations of a neutral species, with its vibrations, and its single points in four functionals and with spin–orbit coupling, and its ions at that structure, its Hartree–Fock orbitals and its dipole in small fields, in PySCF (22 atoms): 1,102 s on 8 vCPUs (AMD EPYC).", "ωB97X-D3(BJ) single points of a neutral and its cation, with the neutral's Hartree–Fock orbitals and G0W0 levels, in PySCF (22 atoms): 140 s on 8 vCPUs (Intel Xeon)."]}